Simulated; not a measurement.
{"formula": "Cs2AcPuO6", "space_group": "Fm-3m", "property": "pair of antisites", "of": {"defect": "Ac and Cs on each other's sites", "charge": 0}, "method": {"name": "r²SCAN supercell, relaxed in a fixed cell", "program": "dft", "known_error": "It wasn't checked against measurement; in our tests larger cells changed it by up to 0.52 eV, and may change it by more where the two atoms aren't neighbours or leave their sites."}, "notes": ["Two nearby atoms of unlike elements, from among Ac, Cs and Pu, were exchanged in an antiferromagnetic supercell of 60 atoms that repeats every 11.1 Å, and all atoms were relaxed in the fixed cell.", "Only the neutral defect was calculated, though in a crystal with a gap a charged one may cost less.", "The values leave out spin–orbit coupling.", "The remaining notes are on the crystal's structure and ground state.", "A partly filled 5f shell has several states in r²SCAN, and a calculation can end in one that is up to 0.1 eV per atom above the lowest, with another gap and another ranking of the magnetic orders.", "r²SCAN puts the filled 5f levels of plutonium too high and the empty ones too low, so the real gap may be much wider than r²SCAN's, as it was by 1.5 to 2 eV in our tests of three dioxides.", "With spin–orbit coupling a gap in r²SCAN is usually too narrow, so it needn't be nearer the real one than the gap without.", "r²SCAN can choose the wrong magnetic order, or give one to a crystal that really has none."], "caution": "The crystal's structure or ground state is in some doubt; see the notes after the results.", "values": {"energy_to_exchange_two_nearby_atoms_eV": 1.12}, "structure": {"cell": {"a": 9.061}, "sites": [["Cs", "8c", 0.25, 0.25, 0.25], ["Ac", "4a", 0, 0, 0], ["Pu", "4b", 0.5, 0.5, 0.5], ["O", "24e", 0.2773, 0, 0]], "relaxed_in": "r²SCAN", "starting_structure": "a calculated one from the Alexandria database"}, "ground_state": {"method": "r²SCAN", "program": "dft", "energy_above_hull_meV_per_atom": 0, "magnetic_order": "antiferromagnetic"}, "notes_on_the_results": {"notes": ["The cheapest pair is Ac–Cs (3.92 Å), whose exchange takes 1.12 eV.", "The mean distance to the atoms that were nearest to each site goes from 2.51 to 2.77 Å with Cs on Ac's site (6 O) and from 3.21 to 2.99 Å with Ac on Cs's site (12 O, which end at 2.62 to 3.61 Å). Those atoms are each site's nearest before the swap, and needn't be so afterwards. The distances that shorten by 0.4 Å or more, to under 3.6 Å, are 3 Ac–O from 3.21 to 2.63 Å, 3 O–O from 3.55 to 3.04 Å and 2 O–O from 3.55 to 3.11 Å. In all, 2 O move by 0.7 Å.", "The crystal's gap in r²SCAN is 1.95 eV, and the swap leaves no level deep in it, and no free electrons or holes. Its empty levels lie down to about 0.1 eV under the conduction band.", "One Ac lies 6.4 Å away, about as far as the supercell reaches, yet its bond to one O, which is 5.3 Å from the defect, goes from 2.51 to 2.68 Å. So the distortion may be that of the defect and its copies together, and a lone one's may differ. A learned potential (PET-OMat) gave DFT its first guess. It also pushed the atoms around this pair to look for other minima, and the lowest that it reached in that way led DFT to the same energy as another starting structure. Further pairs were relaxed only with that potential, which puts Ac–Pu (4.53 Å) and Cs–Pu (3.92 Å) higher, though it can misrank them.", "The remaining notes are on the crystal's structure and ground state.", "The ground state's moments on plutonium are the spins alone, without the orbital moments that spin–orbit coupling brings. The real moments on plutonium, and their order, may be quite different, or they may vanish."]}, "run_times": {"this_property": ["The learned potential PET-OMat, relaxations of a supercell with an antisite pair (60 atoms, 3 defect positions): 88 s on 16 vCPUs (AMD EPYC).", "r²SCAN relaxation in a fixed cell, 3 runs (60 atoms, 5 k-points, spin-polarised): from 9.3 min (7 steps) to 13 min (9 steps) on 16 vCPUs (Intel Xeon), summing to 34 min.", "r²SCAN single point, 2 runs (20 atoms, spin-polarised): 39 s (15 k-points) and 81 s (60 k-points) on 4 vCPUs (Intel Xeon).", "r²SCAN single point (60 atoms, 20 k-points, spin-polarised): 4.9 min on 16 vCPUs (Intel Xeon).", "Together these used 11 vCPU-hours.", "Its runs, timed or not, include those on the perfect crystal."]}}